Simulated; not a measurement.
{"material": "amorphous La₀.₈Dy₀.₂O₁.₅ on 4H-SiC", "family": "amorphous insulators on GaN and silicon carbide", "design": {"channel": "4H-SiC", "host": "La", "guest": "Dy", "share": 0.2, "nitrogen": 0}, "what": "one cell of amorphous La₀.₈Dy₀.₂O₁.₅", "formula": "Dy7La29O54", "method": "Quenched from the melt with the learned potential PET-MAD, which also gave the vibrations, and relaxed with its cell in r²SCAN (our DFT code). The gap with vibrations is from one snapshot, so its difference from the gap at rest is noisy. A gap is at Γ. It passes over one filled level for every 20 anions, and up to as many empty ones that are spread over fewer than ten atoms. The optical permittivity is from r²SCAN in VASP.", "check_against_measurements": {"summary": "Barriers for holes were compared with 18 photoemission values from three groups, mostly of simple oxides on GaN. A change of insulator within one group's values was 0.63 eV off, against 1.03 eV for predicting no change, but among the metal oxides alone it was hardly better than predicting no change. Barriers for electrons failed the same check (1.6 eV off, no better than no change), and oxynitrides, the interface's own dipole and the other properties are unchecked.", "properties": {"barrier for holes": {"bar": "missed, with an error in a change of 0.63 eV, where 0.5 was allowed and predicting no change gives 1.03", "least_change_taken_as_resolved": "0.65 eV"}}, "failed": {"barrier for electrons": "an error in a change of 1.63 eV, against a bar of 0.50 and 1.60 for predicting no change"}}, "known_limit": "Against 12 measured cases on GaN and SiC, ten of this method's conduction edges were within about 0.8 eV, as often high as low. MgO's was about 3 eV too low, and that of an oxide of Al and Ti 1.5 eV too high. So a change in the barrier for electrons between insulators was no better than predicting none. Where our DFT code holds a lanthanide's 4f shell in the core, it uses pslibrary's PAW files with an added f projector. That projector was set by agreement with VASP, so a repeat in VASP isn't wholly independent.", "caveats": ["The learned potential treated Dy as Y. DFT has Dy with its 4f shell in the core, so the edges leave out any 4f levels.", "By our own rule, a cell is partly crystallised if its cations' strongest Bragg peak is over half a perfect crystal's. Glassy ones have 0.15 to 0.4 of it, and some lie between.", "The hybrid's gaps of these glasses can miss those of real films by about 2 eV either way. Silica's is 9.9 eV against a measured 8.9 (Afanas'ev and Stesmans, 2000), and MgO's barriers on GaN are 2.3 eV for holes and 0.1 for electrons, against a measured 1.2 and 2.8 (Supardan and colleagues, 2019)."], "quench_ps": 13.8, "partly_crystallised": true, "density_g_cm3": 6.447, "optical_permittivity_zz": 4.132, "gap_ev": {"r2scan": 3.487, "hse06": 4.441, "dielectric_dependent_pbe0": 5.108, "dielectric_dependent_pbe0_with_vibrations": 4.851}, "cations": {"Dy": {"anions_around": 5.714, "median_bond_angstrom": 2.252}, "La": {"anions_around": 6.31, "median_bond_angstrom": 2.462}}, "largest_force_left_ev_angstrom": 0.053, "structure_from_learned_potential": {"lattice_angstrom": [[11.531, 0.0, 0.0], [0.0, 11.531, 0.0], [0.0, 0.0, 11.531]], "sites_fractional": [["La", 0.0349, 0.8903, 0.1973], ["La", 0.3201, 0.0422, 0.0604], ["La", 0.3949, 0.7498, 0.0237], ["La", 0.927, 0.0601, 0.8997], ["O", 0.9058, 0.39, 0.5021], ["Dy", 0.0962, 0.3086, 0.2496], ["La", 0.5676, 0.9221, 0.8398], ["La", 0.1664, 0.5621, 0.7877], ["O", 0.6746, 0.7535, 0.2498], ["Dy", 0.5989, 0.4976, 0.5185], ["O", 0.3077, 0.003, 0.5349], ["O", 0.063, 0.1016, 0.5542], ["La", 0.3874, 0.3564, 0.6838], ["La", 0.8801, 0.0238, 0.6116], ["O", 0.5213, 0.913, 0.3767], ["O", 0.3291, 0.9425, 0.8764], ["O", 0.8984, 0.3281, 0.2456], ["La", 0.087, 0.7919, 0.5691], ["O", 0.3271, 0.0735, 0.2728], ["O", 0.4244, 0.4557, 0.4135], ["La", 0.7011, 0.3623, 0.136], ["O", 0.8873, 0.193, 0.739], ["Dy", 0.1767, 0.0789, 0.4037], ["O", 0.7709, 0.9791, 0.7963], ["O", 0.087, 0.4892, 0.2962], ["La", 0.4024, 0.2732, 0.316], ["La", 0.2285, 0.0376, 0.7181], ["O", 0.9776, 0.6945, 0.1944], ["La", 0.4143, 0.7228, 0.6384], ["La", 0.8005, 0.733, 0.0909], ["O", 0.6957, 0.1725, 0.2365], ["Dy", 0.9014, 0.5564, 0.6291], ["O", 0.7613, 0.6016, 0.5061], ["La", 0.6828, 0.2307, 0.782], ["O", 0.6057, 0.3675, 0.9241], ["O", 0.6985, 0.7663, 0.9153], ["La", 0.1779, 0.2855, 0.9317], ["La", 0.5154, 0.0418, 0.539], ["O", 0.5662, 0.8608, 0.6382], ["La", 0.1391, 0.838, 0.8939], ["O", 0.53, 0.2208, 0.4496], ["O", 0.2339, 0.4566, 0.6172], ["O", 0.5035, 0.9316, 0.068], ["O", 0.3319, 0.6597, 0.2322], ["O", 0.7277, 0.0523, 0.4814], ["O", 0.3197, 0.4268, 0.8545], ["O", 0.2233, 0.6651, 0.9582], ["O", 0.0086, 0.6862, 0.7492], ["O", 0.2717, 0.7248, 0.4824], ["O", 0.4736, 0.7363, 0.8393], ["La", 0.5192, 0.5804, 0.262], ["Dy", 0.4296, 0.392, 0.0105], ["O", 0.0495, 0.1139, 0.2468], ["La", 0.8921, 0.5248, 0.3459], ["O", 0.0368, 0.9488, 0.7458], ["O", 0.8608, 0.8204, 0.6007], ["O", 0.2267, 0.7638, 0.7159], ["O", 0.0063, 0.4333, 0.7409], ["O", 0.2298, 0.3694, 0.1268], ["O", 0.1263, 0.8945, 0.3735], ["O", 0.4972, 0.5343, 0.6807], ["La", 0.8886, 0.4301, 0.9074], ["O", 0.3591, 0.2183, 0.9827], ["O", 0.9456, 0.8449, 0.9614], ["O", 0.0663, 0.469, 0.9709], ["O", 0.8341, 0.9609, 0.1593], ["O", 0.2234, 0.2334, 0.7297], ["O", 0.5057, 0.3778, 0.1814], ["O", 0.1253, 0.0857, 0.9496], ["O", 0.7883, 0.5297, 0.0589], ["La", 0.1458, 0.5802, 0.1245], ["La", 0.6289, 0.9687, 0.2207], ["O", 0.2161, 0.8642, 0.1124], ["O", 0.531, 0.6688, 0.4609], ["O", 0.8467, 0.2299, 0.0039], ["La", 0.6071, 0.5833, 0.8609], ["La", 0.2313, 0.5363, 0.4322], ["La", 0.0619, 0.3001, 0.5996], ["La", 0.3297, 0.8454, 0.3353], ["Dy", 0.873, 0.148, 0.1772], ["O", 0.685, 0.4412, 0.3365], ["O", 0.198, 0.2782, 0.4055], ["O", 0.4991, 0.5793, 0.0449], ["O", 0.033, 0.6141, 0.5007], ["Dy", 0.8512, 0.7862, 0.7965], ["O", 0.5317, 0.1132, 0.7377], ["O", 0.7962, 0.5787, 0.7888], ["La", 0.6878, 0.7906, 0.4721], ["La", 0.7331, 0.2561, 0.4358], ["O", 0.6585, 0.3388, 0.6209]]}, "structure_after_r2scan": {"lattice_angstrom": [[11.085, 0.016, 0.316], [0.016, 11.941, -0.119], [0.316, -0.119, 11.745]], "sites_fractional": [["La", 0.0409, 0.8693, 0.2096], ["La", 0.3004, 0.0544, 0.0758], ["La", 0.411, 0.7556, 0.0367], ["La", 0.921, 0.0598, 0.9276], ["O", 0.9051, 0.3942, 0.511], ["Dy", 0.0989, 0.3008, 0.2459], ["La", 0.5426, 0.9637, 0.8357], ["La", 0.1704, 0.5539, 0.7889], ["O", 0.5995, 0.7575, 0.1687], ["Dy", 0.5825, 0.5308, 0.5065], ["O", 0.318, 0.976, 0.5272], ["O", 0.0744, 0.1057, 0.5549], ["La", 0.3953, 0.3523, 0.6555], ["La", 0.8874, 0.0449, 0.6377], ["O", 0.5665, 0.9265, 0.3822], ["O", 0.3297, 0.9421, 0.8284], ["O", 0.8982, 0.3089, 0.2741], ["La", 0.0795, 0.7844, 0.5736], ["O", 0.3574, 0.0759, 0.2707], ["O", 0.4292, 0.4634, 0.3997], ["La", 0.7217, 0.3495, 0.1405], ["O", 0.8869, 0.2056, 0.7841], ["Dy", 0.1928, 0.0688, 0.3989], ["O", 0.7658, 0.9824, 0.8175], ["O", 0.0934, 0.4797, 0.2867], ["La", 0.4085, 0.2737, 0.32], ["La", 0.224, 0.0466, 0.7042], ["O", 0.9641, 0.6879, 0.2051], ["La", 0.4104, 0.7499, 0.6613], ["La", 0.7985, 0.7146, 0.075], ["O", 0.6819, 0.1666, 0.2717], ["Dy", 0.8889, 0.5424, 0.6352], ["O", 0.7576, 0.6197, 0.5171], ["La", 0.6797, 0.2604, 0.7479], ["O", 0.6309, 0.3449, 0.9352], ["O", 0.7378, 0.704, 0.8918], ["La", 0.1889, 0.2796, 0.9159], ["La", 0.5247, 0.0608, 0.5375], ["O", 0.572, 0.8852, 0.6381], ["La", 0.1513, 0.8388, 0.8961], ["O", 0.4268, 0.2216, 0.4994], ["O", 0.2299, 0.4534, 0.6029], ["O", 0.4889, 0.952, 0.0438], ["O", 0.3265, 0.6555, 0.244], ["O", 0.7338, 0.1392, 0.5565], ["O", 0.3386, 0.4153, 0.8504], ["O", 0.2219, 0.665, 0.959], ["O", 0.9797, 0.6753, 0.7337], ["O", 0.2708, 0.7198, 0.4977], ["O", 0.4883, 0.7519, 0.8525], ["La", 0.5203, 0.5693, 0.2339], ["Dy", 0.4431, 0.3676, 0.0051], ["O", 0.0708, 0.1009, 0.2452], ["La", 0.9021, 0.5423, 0.3454], ["O", 0.0359, 0.9431, 0.7506], ["O", 0.8631, 0.8548, 0.595], ["O", 0.2121, 0.7415, 0.7256], ["O", 0.0121, 0.4333, 0.7368], ["O", 0.2404, 0.3558, 0.1188], ["O", 0.1388, 0.8902, 0.3728], ["O", 0.484, 0.5661, 0.6741], ["La", 0.8863, 0.4027, 0.8978], ["O", 0.3681, 0.2014, 0.9728], ["O", 0.9407, 0.8449, 0.9649], ["O", 0.074, 0.4566, 0.9628], ["O", 0.831, 0.9516, 0.1846], ["O", 0.2209, 0.2378, 0.7189], ["O", 0.5165, 0.3701, 0.1751], ["O", 0.1276, 0.0886, 0.9438], ["O", 0.7951, 0.5162, 0.0709], ["La", 0.1666, 0.5538, 0.1094], ["La", 0.6125, 0.9729, 0.2016], ["O", 0.2187, 0.8713, 0.0925], ["O", 0.521, 0.6995, 0.4529], ["O", 0.8632, 0.2061, 0.0546], ["La", 0.5911, 0.5719, 0.8493], ["La", 0.2321, 0.5442, 0.4254], ["La", 0.0785, 0.3077, 0.5878], ["La", 0.3647, 0.8254, 0.3676], ["Dy", 0.8753, 0.1289, 0.2172], ["O", 0.6916, 0.4664, 0.3348], ["O", 0.1948, 0.2693, 0.3923], ["O", 0.4753, 0.5607, 0.0336], ["O", 0.0252, 0.6151, 0.4907], ["Dy", 0.8582, 0.8105, 0.7956], ["O", 0.5209, 0.1342, 0.7292], ["O", 0.7615, 0.4714, 0.7666], ["La", 0.6938, 0.805, 0.4878], ["La", 0.7447, 0.2931, 0.4377], ["O", 0.6159, 0.365, 0.5909]]}, "run_times": ["r²SCAN and HSE06 on the channel's crystal in our DFT code (8 atoms): 8 s on 16 vCPUs (Intel Xeon).", "melt, quench and vibrations of the glass with PET-MAD, 6 runs (90 atoms): 1,246 to 1,771 s each on 4 vCPUs (AMD EPYC).", "r²SCAN relaxation of the glass in our DFT code, 6 runs (90 atoms): 284 to 1,079 s each on 16 vCPUs (Intel Xeon).", "levels of the glass in our DFT code, once with HSE06 and twice with dielectric-dependent PBE0, 6 runs (90 atoms): 351 to 621 s each on 16 vCPUs (Intel Xeon).", "melt and quench of the insulator on the channel with PET-MAD, 10 runs (265 atoms): 593 to 5,757 s each on 16 vCPUs (AMD EPYC, Intel Xeon).", "r²SCAN relaxation of the stack in our DFT code, 10 runs (361 atoms): 213 to 1,081 s each on 16 vCPUs (Intel Xeon)."]}